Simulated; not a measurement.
{"formula": "FrLiCu2Cl4", "space_group": "I222", "property": "effective masses", "method": {"name": "r²SCAN+rVV10 without spin–orbit coupling or phonons, as the bare bands' conductivity masses, averaged over each edge's carriers at 300 K", "program": "The DFT code and BoltzTraP2 26.3.1", "known_error": "In our tests against HSE06 with spin–orbit coupling, r²SCAN's mean masses were 8% off for the electrons of 12 semiconductors and 13% off for the holes of nine, which were mostly too light."}, "notes": ["A carrier's mass is the harmonic mean over directions.", "The distance to the next band is the least at one k-point, among the states within 0.1 eV of the edge.", "Coordinates of k are in the reciprocal axes of the conventional cell.", "The remaining notes are on the crystal's structure and ground state.", "Nearly all the compounds of Fr from which the hull is built are copies of like elements' compounds, so a missing competing phase is likelier than usual.", "r²SCAN binds monovalent Cu in halides too weakly against divalent Cu and the metal, by 0.3 to 0.5 eV for each Cu atom in our tests against measurement. So it makes the real CuCl, CuBr and CuI unstable, and halides with less Cu too stable.", "r²SCAN+rVV10 puts Cu's and Ag's filled d levels too high, so such a compound's gap is typically 1 to 2 eV too narrow, and can close."], "values": {"electron_mass_mₑ": 0.59, "electron_masses_by_direction_mₑ": {"along a": 0.49, "along b": 0.57, "along c": 0.77}, "electron_density_of_states_mass_mₑ": 0.59, "effective_density_of_conduction_states_at_300_K_per_cm3": 1.1e+19, "conduction_bottom_at": "Γ", "distance_to_the_next_conduction_band_eV": 1.03, "hole_mass_mₑ": 2.1, "hole_masses_by_direction_mₑ": {"along b": 1.8, "along c": 1.9, "along a": 3.2}, "hole_density_of_states_mass_mₑ": 2.0, "effective_density_of_valence_states_at_300_K_per_cm3": 7.1e+19, "valence_top_at": "zone-boundary point k = (0, 0, 1)", "distance_to_the_next_valence_band_eV": 0.69}, "structure": {"cell": {"a": 6.215, "b": 8.032, "c": 8.872}, "sites": [["Fr", "2a", 0, 0, 0], ["Li", "2c", 0, 0, 0.5], ["Cu", "4j", 0, 0.5, 0.1447], ["Cl", "8k", 0.2269, 0.1581, 0.3396]], "relaxed_in": "r²SCAN+rVV10", "starting_structure": "a guess, made by putting other elements into another crystal's structure, with its cell estimated from like compounds, by learned potentials and a fit to DFT's volumes"}, "ground_state": {"method": "r²SCAN+rVV10", "program": "dft", "energy_above_hull_meV_per_atom": 56, "magnetic_order": "none"}, "run_times": {"this_property": ["r²SCAN+rVV10 single point with band energies (8 atoms, 45 k-points, bands at 51 k-points): 53 s on 4 vCPUs (Intel Xeon).", "r²SCAN+rVV10 single point with band energies, 4 runs (8 atoms, 45 k-points): from 17 s to 52 s (both of those: bands at 320 k-points) on 16 vCPUs, summing to 2.0 min.", "BoltzTraP2, band interpolation and Boltzmann transport (8 atoms, 2 bands, 267 irreducible k-points): 4 s on 4 vCPUs (Intel Xeon).", "Together these used 37 vCPU-minutes."]}}